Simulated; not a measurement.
{"formula": "ZnCo(PO4)(OH)", "space_group": "P-1", "property": "altermagnetism and spin splitting", "method": {"name": "r²SCAN+U (U = 2.3 eV on Co)", "program": "dft", "known_error": "Its classing of a given order agreed with a second analysis for all 137 antiferromagnets in our tests, so it is as sure as the calculated order and structure."}, "notes": ["The remaining notes are on the crystal's structure and ground state.", "In our tests on oxides, the gap in r²SCAN with a U missed measured ones by 0.5 eV on average, and was about as often too wide as too narrow.", "r²SCAN+U can choose the wrong magnetic order, or give one to a crystal that really has none."], "values": {"is_altermagnet": false, "largest_spin_moment_within_a_sphere_μB": 2.64}, "structure": {"cell": {"a": 5.27, "b": 5.581, "c": 7.371, "alpha": 94.79, "beta": 100.01, "gamma": 92.91}, "sites": [["Zn", "2i", 0.3878, 0.292, 0.3655], ["Co", "1a", 0, 0, 0], ["Co", "1c", 0, 0.5, 0], ["H", "2i", 0.0922, 0.7573, 0.7196], ["P", "2i", 0.4444, 0.2019, 0.7821], ["O", "2i", 0.0523, 0.2742, 0.2179], ["O", "2i", 0.2577, 0.2501, 0.9163], ["O", "2i", 0.2737, 0.774, 0.1168], ["O", "2i", 0.379, 0.9494, 0.6784], ["O", "2i", 0.4122, 0.3902, 0.6356]], "relaxed_in": "r²SCAN+U (U = 2.3 eV on Co)", "starting_structure": "a calculated one from the Materials Project"}, "ground_state": {"method": "r²SCAN+U", "program": "dft", "energy_above_hull_meV_per_atom": 0, "magnetic_order": "antiferromagnetic"}, "notes_on_the_results": {"notes": ["In the calculated order, spins are parallel out to 2.79 Å, and opposed in all of the Co1–Co1 pairs at 5.27 Å and in all of the Co2–Co2 pairs at 5.27 Å. An element's sites are numbered as they come in the structure. The real crystal's pattern can be another.", "It isn't an altermagnet, since a translation takes one spin's atoms to the other's, which makes the two spins' bands the same at every k-point. None of the orders that were searched is one."]}}